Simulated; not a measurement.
{"formula": "Y4RhAu3", "space_group": "P4/mmm", "property": "Mössbauer parameters", "of": {"nucleus": "197Au"}, "method": {"name": "r²SCAN", "program": "dft", "known_error": "Those of linear gold(I) were 11 to 38% too small, and those of square-planar gold(III) up to 1.9 mm/s off, most of all where the measured one is near zero."}, "notes": ["Spin–orbit coupling is left out, which can move the gradients at and beside Au. In our tests it moved some heavy elements' by next to nothing, and Bi's in Bi₂Se₃ by over half.", "The line was fitted to shifts from −1.47 to +2.45 mm/s, so one outside that range may be further off."], "caution": "Some of these results are doubtful; see the notes after them.", "structure": {"cell": {"a": 3.538, "c": 14.227}, "sites": [["Y", "2g", 0, 0, 0.1166], ["Y", "2g", 0, 0, 0.3724], ["Rh", "1c", 0.5, 0.5, 0], ["Au", "1d", 0.5, 0.5, 0.5], ["Au", "2h", 0.5, 0.5, 0.2448]], "relaxed_in": "r²SCAN", "starting_structure": "a calculated one from the Alexandria database"}, "values": {"sites": {"Au1": {"isomer_shift_mm_per_s": null, "quadrupole_splitting_mm_per_s": 0.09}, "Au2": {"isomer_shift_mm_per_s": null, "quadrupole_splitting_mm_per_s": -0.15}}}, "ground_state": {"method": "r²SCAN", "program": "dft", "energy_above_hull_meV_per_atom": 39, "magnetic_order": "none"}, "notes_on_the_results": {"notes": ["The parameters are for atoms at rest. Velocities are for the γ ray of 77.3 keV. The splitting has the sign of eQVzz, for the ground level's tabulated quadrupole moment Q of +547 mb (Stone, IAEA, INDC(NDS)-0833, 2021). A site's number counts its element's sites in the structure's order.", "At Au1 the isomer shift comes out as +6.12 mm/s.", "At Au1, a coarser mesh of k-points changes the quadrupole splitting by 0.06 mm/s.", "So its gradient, in 10²¹ V/m², isn't given as a value: Vzz = +0.86 along c and η = 0.", "At Au2 the isomer shift comes out as +6.13 mm/s.", "At Au2, a coarser mesh of k-points changes the quadrupole splitting by 0.04 mm/s.", "So its gradient, in 10²¹ V/m², isn't given as a value: Vzz = −1.40 along c and η = 0.", "By Löwdin's projections in the DFT code, Au1's d orbitals hold 9.59 electrons, and dxy + dx²−y² − (dxz + dyz)/2 − dz² is 0.00, with z along the axis of Vzz; Au2's d orbitals hold 9.60 electrons, and dxy + dx²−y² − (dxz + dyz)/2 − dz² is 0.00, with z along the axis of Vzz. These counts move charge from anions to cations, so they compare only between sites with like neighbours, and to about 0.03 electron. A positive imbalance makes Vzz more positive, but uneven p orbitals, which aren't counted, often outweigh it.", "The isomer shift is against a source in Pt, from the density at the nucleus by a straight line that is fitted to the measured shifts of 12 sites. It misses those by nearly a fifth of their range, so the shift isn't given as a value."]}, "run_times": {"this_property": ["r²SCAN single point with electric field gradients (8 atoms, 2,048 k-points): 66 s on 4 vCPUs (Intel Xeon).", "r²SCAN single point with electric field gradients on a coarser k-mesh as a check (8 atoms, 972 k-points): 62 s on 4 vCPUs (Intel Xeon).", "r²SCAN single point (8 atoms, 484 k-points): 20 s on 4 vCPUs (AMD EPYC).", "Together these used 9.9 vCPU-minutes."]}}